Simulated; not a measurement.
{"formula": "CsBa2SnS4Cl", "space_group": "P2_1/c", "property": "an insulator's quasiparticle gap, as photoemission measures it", "method": {"name": "G₀W₀, starting from the crystal as relaxed in r²SCAN+rVV10", "program": "dft", "settings": {"start": "PBE"}, "as_run": ["G₀W₀ from PBE, by the DFT code, on the structure that r²SCAN+rVV10 relaxed in the DFT code, with the screening's full dependence on frequency and without spin–orbit coupling or phonons."], "by_quantity": ["band gap, least direct gap: G₀W₀ from PBE"], "in_general": "One step of many-body perturbation theory corrects a starting functional's band edges for screened exchange and correlation. Excitons, phonons and spin–orbit coupling, which usually lower absorption edges, are left out. Started from r²SCAN it averaged 0.1 eV above 24 simple solids' measured gaps, and started from HSE06 0.3, scattering by 0.2. From r²SCAN, shallow filled d levels left gaps too narrow, by 1.4 eV in CuCl and 0.5 in ZnO, probably partly because our basis is incomplete. The DFT code calculates the quasiparticle levels. Our own scripts extrapolate them in plane waves and k-points, interpolate the corrections onto the crystal's denser bands, and for heavy atoms may estimate spin–orbit coupling from its effect in r²SCAN.", "caveats": ["One step of GW depends on its start. From PBE it usually leaves gaps too narrow, most with shallow filled d levels, or where it more than doubles PBE's gap."]}, "notes": ["G₀W₀ from PBE, by the DFT code, on the structure that r²SCAN+rVV10 relaxed in the DFT code, with the screening's full dependence on frequency and without spin–orbit coupling or phonons."], "values": {"band_gap_by_G₀W₀_from_PBE_in_eV": 4.22, "least_direct_gap_by_G₀W₀_from_PBE_in_eV": 4.22, "excess_of_the_least_direct_gap_over_the_band_gap_by_G₀W₀_from_PBE_in_eV": 0}, "structure": {"cell": {"a": 9.986, "b": 8.824, "c": 12.534, "beta": 90.74}, "sites": [["Cs", "4e", 0.0214, 0.0844, 0.328], ["Ba", "4e", 0.2473, 0.6032, 0.4769], ["Ba", "4e", 0.4798, 0.0936, 0.3219], ["Sn", "4e", 0.2576, 0.1883, 0.5995], ["S", "4e", 0.06, 0.1746, 0.0582], ["S", "4e", 0.2809, 0.1279, 0.7852], ["S", "4e", 0.2828, 0.5387, 0.9991], ["S", "4e", 0.4466, 0.1585, 0.0619], ["Cl", "4e", 0.2832, 0.6713, 0.7262]], "relaxed_in": "r²SCAN+rVV10", "starting_structure": "a measured one from the Crystallography Open Database"}, "notes_on_the_results": {"notes": ["Band gap by G₀W₀: 4.22 eV, direct, at Γ. Other k-points, in another valley or along a flat band, lie so near an edge in energy that whether the gap is direct is too close to tell. Taken at face value, the valence band is 0.03 eV lower at the zone-boundary point k = (0, 0.5, 0.5) than at Γ, and the conduction band is 0.06 eV higher at the zone-boundary point k = (0, 0.5, 0) than at Γ. In r²SCAN+rVV10 the conduction-band bottom is at a point near k = (0.01, 0.44, 0.07), where G₀W₀'s band is too near its own bottom to tell which is lower. Here k is in the reciprocal axes of the conventional cell.", "In PBE, G₀W₀'s two edge states lie 2.70 eV apart. With bare exact exchange in place of PBE's exchange and correlation they would lie 10.0 eV apart, so screening takes back 5.7 eV. The quasiparticles' weights Z are 0.76 at the top and 0.79 at the bottom.", "Convergence: 4 k-points, with the screening and the empty bands cut off at 100 eV, give an unconverged 4.19 eV. Extrapolating the mesh, from 2 and 4 points, changes that by −0.01 eV. Extrapolating the basis, by runs with harder PAW files and cutoffs of up to 260 eV on a coarser mesh, and by a remainder that is fitted to higher cutoffs in small cells, changes it by +0.03 eV. The numerical error is about ±0.05 eV, mostly from the basis.", "Spin–orbit coupling narrows r²SCAN's gap by 0.02 eV."], "on_the_method": {"caveats": ["The numerical error is about ±0.05 eV, mostly from the basis."], "uncertainty_of_the_calculation": {"band gap": "0.05 eV"}}}, "run_times": {"this_calculation": ["G₀W₀@PBE quasiparticle energies with their ground state, 3 runs (36 atoms): from 5.2 min (1 k-point, 2,656 bands, 100 eV screening cutoff) to 23 min (1 k-point, 2,862 bands, 105 eV screening cutoff) on 16 vCPUs (Intel Xeon), summing to 43 min.", "G₀W₀@PBE quasiparticle energies with their ground state, 3 runs (36 atoms): from 10 min (1 k-point, 5,479 bands, 165 eV screening cutoff) to 84 min (1 k-point, 10,678 bands, 260 eV screening cutoff) on 60 vCPUs (AMD EPYC), summing to 1.9 h.", "r²SCAN single point, 2 runs (36 atoms): 11 s (12 k-points) and 19 s (36 k-points) on 16 vCPUs (Intel Xeon).", "r²SCAN single point with band energies, 5 runs (36 atoms, 12 k-points): from 18 s (bands at 3 k-points) to 99 s (bands at 55 k-points) on 16 vCPUs (Intel Xeon), summing to 5.3 min.", "r²SCAN+SOC single point with band energies (36 atoms, 12 k-points, with a search for the band edges over many further k-points): 99 s on 16 vCPUs (Intel Xeon).", "Together these used 126 vCPU-hours."]}}